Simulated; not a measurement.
{"formula": "Lu2CoGa3", "space_group": "P-3m1", "property": "Bader charges", "method": {"name": "r²SCAN, with Bader's analysis of the density", "program": "our DFT code", "known_error": "In our tests on over 100 crystals, our DFT code's and VASP's mean charges of an element differed by 0.01 e in the median, and by about 0.3 e at most, in perchlorates, where our DFT code's match a calculation with all the electrons."}, "notes": ["Sites are numbered by element in the order of the structure's list, and are given only where an element's atoms differ by 0.05 e or more.", "A Bader charge is not an oxidation state: in a salt it's usually smaller, and in an alloy it also counts how the atoms share the space.", "Our own script averages the atoms' charges, and gives any maximum of the density on a bond between two like atoms of a non-metal or metalloid to those atoms.", "Electrons between the atoms, as in an electride, count as an atom's unless the density has a maximum there.", "The remaining notes are on the crystal's structure and ground state.", "A real form can lie above another if it is made at high pressure or temperature. DFT can also misrank two forms, as r²SCAN puts rutile above anatase, and hcp Co above bcc.", "r²SCAN puts the magnetic metals Cr, Fe and Co too low in energy beside many of their compounds, so one that has been made can seem unstable, most of all where that element is among its competing phases.", "r²SCAN can give a metal moments that are too large, or that the real one lacks, and can choose the wrong order."], "caution": "The crystal's structure or ground state is in some doubt; see the notes after the results.", "values": {"mean_charges_e": {"Lu": 1.53, "Co": -0.77, "Ga": -0.76}, "charges_of_unlike_sites_e": {"Lu1": 1.45, "Lu2": 1.55, "Co1": -0.56, "Co2": -0.99, "Ga1": -0.8, "Ga2": -0.72}, "mean_basin_volumes_Å3": {"Lu": 15.2, "Co": 17.1, "Ga": 20.1}}, "structure": {"cell": {"a": 8.627, "c": 6.695}, "sites": [["Lu", "2c", 0, 0, 0.248], ["Lu", "6i", 0.4715, 0.5285, 0.2483], ["Co", "2d", "1/3", "2/3", 0.6006], ["Co", "2d", "1/3", "2/3", 0.9591], ["Ga", "6i", 0.1703, 0.8297, 0.5464], ["Ga", "6i", 0.1719, 0.8281, 0.9505]], "relaxed_in": "r²SCAN", "starting_structure": "a measured one from the Crystallography Open Database"}, "ground_state": {"method": "r²SCAN", "program": "our DFT code", "energy_above_hull_meV_per_atom": 15, "magnetic_order": "antiferromagnetic"}, "notes_on_the_results": {"notes": ["The remaining notes are on the crystal's structure and ground state.", "The crystal's relaxation began in space group P6_3/mmc with 24 atoms in the primitive cell, and didn't keep that symmetry.", "Started from a learned potential's guess instead, DFT relaxes the crystal into another form, with space group P6_3/mmc and 18.15 Å³ per atom, which is 15 meV per atom lower.", "Another structure of this formula, a measured one (COD 1527419) in space group P6_3/mmc, lies 15 meV per atom below the crystal."]}, "run_times": {"this_property": ["Our DFT code, r²SCAN single point with Bader charges (48 atoms, 144 k-points, spin-polarised): 59 min on 16 vCPUs (Intel Xeon)."]}}